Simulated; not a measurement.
{"formula": "Tl3PaTe4", "space_group": "Cmmm", "property": "relaxed structure and formation energy", "method": {"name": "r²SCAN+rVV10", "program": "dft", "known_error": "On compounds of Pa to Cm in our tests, with or without rVV10, it missed over 50 measured formation enthalpies by 0.07 to 0.08 eV per atom and 147 volumes by 2.2% on average. Its competing phases and elements may have used any of our builds. Put on one zero, their energies agreed within 0.13 meV per atom in nine of ten, but about one magnetic run in fifty ended in another state."}, "notes": ["A learned potential took the relaxation's first steps, and DFT finished it. No distortion of lower symmetry was looked for, except any that an order of spins or orbitals brings, so the crystal may be unstable against one.", "The hull is built from a list of measured and predicted phases of these elements, in the same method. Most of those were relaxed by a learned potential and then loosely by DFT, which in a few left the potential's cell as it was.", "In our tests the cohesive energies of Th to Cm missed by up to 1 eV per atom.", "Without spin–orbit coupling, which lowers free atoms of Tl, Pb, Bi and Po, the cohesive energy is too high.", "A label such as Tl1 counts that element's sites, in the structure's order.", "Our list of phases has no other structure of this formula, so none was compared.", "Few compounds of Pa have been made, so a missing competing phase is likelier than usual.", "Protactinium has no stable isotope, so this crystal is radioactive.", "With spin–orbit coupling a gap in r²SCAN+rVV10 is usually too narrow, so it needn't be nearer the real one than the gap without."], "caution": "Some of these results are doubtful; see the notes after them.", "values": {"formation_energy_eV_per_atom": -0.62, "energy_above_hull_meV_per_atom": 6, "cohesive_energy_eV_per_atom": 3.61, "band_gap_eV": 0.16, "gap_is_direct": false, "least_direct_gap_eV": 0.42, "density_g_per_cm3": 7.81, "volume_Å3_per_atom": 35.98, "magnetic_order": "none", "formation_energy_with_spin_orbit_eV_per_atom": -0.585, "band_gap_with_spin_orbit_eV": 0.0, "states_at_fermi_level_with_spin_orbit_per_eV_per_atom": null, "dimensions_of_bonding": 3, "is_polar": false, "nearest_neighbours_Å": {"Pa–Te": 2.93, "Tl–Te": 3.31}, "neighbours": {"Tl1": "6 Te (4 at 3.56 and 2 at 3.66 Å) [TlTe₆ octahedron, angles 79 to 101°]", "Tl2": "6 Te (2 at 3.31 and 4 at 3.33 Å) [TlTe₆ octahedron, angles 80 to 100°]", "Pa": "6 Te (2 at 2.93 and 4 at 3.07 Å) [PaTe₆ octahedron, angles 86 to 94°]", "Te1": "2 Pa at 3.07 Å and 4 Tl (2 at 3.31 and 2 at 3.56 Å)", "Te2": "1 Pa at 2.93 Å and 5 Tl (4 at 3.33 and 1 at 3.66 Å)"}, "lowest_mixture_of_other_formulas": [{"formula": "Tl5Te3", "space_group": "I4/mcm", "share_of_atoms": 0.5, "formation_energy_eV_per_atom": -0.338, "structure_is_from": "the Materials Project"}, {"formula": "TlPa2Te5", "space_group": "I4/mcm", "share_of_atoms": 0.5, "formation_energy_eV_per_atom": -0.913, "structure_is_from": "Alexandria"}], "energy_above_that_mixture_meV_per_atom": 6}, "structure": {"cell": {"a": 9.675, "b": 13.178, "c": 4.516}, "sites": [["Tl", "2a", 0, 0, 0], ["Tl", "4f", 0.25, 0.25, 0.5], ["Pa", "2b", 0.5, 0, 0], ["Te", "4h", 0.2842, 0, 0.5], ["Te", "4i", 0, 0.2776, 0]], "relaxed_in": "r²SCAN+rVV10", "before_relaxation": {"source": "a calculated one from the Alexandria database", "space_group": "Cmmm", "cell": {"a": 9.8, "b": 13.379, "c": 4.567}, "sites": [["Tl", "2a", 0, 0, 0], ["Tl", "4f", 0.25, 0.25, 0.5], ["Pa", "2b", 0.5, 0, 0], ["Te", "4h", 0.2878, 0, 0.5], ["Te", "4i", 0, 0.2802, 0]]}}, "notes_on_the_results": {"notes": ["The values with spin–orbit coupling rest on a further run, with no atom moved. All the others leave it out. With Pa to Cm we haven't tested the coupling's effect on the formation energy against measurement, and it can differ much between functionals and between programs. The states vary steeply with energy near the Fermi level, so their average can be far from the density at that level itself.", "With a gap as narrow as this crystal's, r²SCAN+rVV10 can put the wrong valley lowest, as it does in Ge.", "Through its 6 Te, Tl1 shares edges with 10 Tl and 2 Pa, and corners with 6 Pa. Through its 6 Te, Tl2 shares edges with 8 Tl and 4 Pa, and corners with 6 Tl (Tl–Te–Tl 167 to 169°). Through its 6 Te, Pa shares edges with 10 Tl and 2 Pa, and corners with 6 Tl.", "The formation energy is relative to hcp Tl, tetragonal Pa and trigonal Te.", "The relaxed crystal is itself among the listed phases, one from Alexandria.", "No lower state came from starting with parallel or opposed spins.", "The band gap is indirect, from the zone-boundary point k = (0, 1, 0) to a point near k = (0, 1, 0.42). The least direct gap lies at the zone-boundary point k = (0, 1, 0). Here k is in the reciprocal axes of the conventional cell.", "With spin–orbit coupling it has no gap, as the valence and conduction bands touch.", "In r²SCAN+rVV10, a gap as narrow as this crystal's is often half the real one, or less."]}, "run_times": {"relaxation_and_ground_state": ["The learned potential PET-MAD, first guess at the structure, which DFT may not use (8 atoms): 12 s on 4 vCPUs (AMD EPYC).", "r²SCAN+rVV10 single point, 12 runs: from 10 s (8 atoms, 54 k-points, light settings) to 30 s (16 atoms, 24 k-points, spin-polarised, light settings) on 4 vCPUs (Intel Xeon), summing to 3.5 min.", "r²SCAN+rVV10 single point (16 atoms, 32 k-points, spin-polarised, light settings): 14 s on 16 vCPUs (Intel Xeon).", "r²SCAN+rVV10 relaxation, 2 runs (8 atoms): 7 s (120 k-points, 2 steps) and 16 s (72 k-points, 7 steps) on 16 vCPUs (Intel Xeon).", "r²SCAN+rVV10 single point with band energies (8 atoms, 105 k-points, bands at 87 k-points): 14 s on 16 vCPUs (Intel Xeon).", "r²SCAN+rVV10 single point with band energies (8 atoms, 105 k-points, bands at 16 k-points): 23 s on 4 vCPUs (Intel Xeon).", "r²SCAN+rVV10+SOC single point with band energies (8 atoms, 54 k-points, bands at 13 k-points): 23 s on 16 vCPUs (Intel Xeon).", "r²SCAN+rVV10+SOC single point with density of states (8 atoms, 105 k-points, 840-point k-mesh for the density of states): 4.2 min on 16 vCPUs (Intel Xeon).", "Together these used 1.7 vCPU-hours."]}}